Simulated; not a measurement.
{"formula": "LiCu3TiS4", "space_group": "P-43m", "property": "the band gap in LAK, TASK, mTASK or HLE17, semilocal stand-ins for a hybrid", "method": {"name": "a meta-GGA made for gaps, starting from the crystal as relaxed in r²SCAN", "program": "VASP 6.6.1", "settings": {"functional": "TASK"}, "run_in": "TASK", "in_general": "Each meta-GGA is self-consistent on the ground state's structure and magnetic order, without spin–orbit coupling. Against measured gaps, our mean signed errors for s–p semiconductors and for insulators over 4.5 eV were: TASK +0.1 and −0.5 eV, mTASK +0.4 and +0.5, LAK −0.2 and −2.4, HLE17 −0.3 and −1.7, and r²SCAN −0.6 and −2.5. All were low for oxides with empty d shells, and TASK averaged −0.7 in oxides and fluorides. VASP gives the levels, and our own scripts find the band edges. Any check in GPAW calls Libxc through a wrapper of our own for LAK and HLE17, and makes some of its PAW files afresh."}, "values": {"band_gap_in_TASK_in_eV": 1.96, "excess_of_the_least_direct_gap_over_the_band_gap_in_TASK_in_eV": 0.31}, "structure": {"cell": {"a": 5.475}, "sites": [["Li", "1a", 0, 0, 0], ["Cu", "3c", 0, 0.5, 0.5], ["Ti", "1b", 0.5, 0.5, 0.5], ["S", "4e", 0.2603, 0.2603, 0.2603]], "relaxed_in": "r²SCAN", "starting_structure": "a calculated one, made by putting other elements into a structure from the Materials Project or the Crystallography Open Database and relaxing it with the learned potential PET-OMat"}, "notes_on_the_results": {"notes": ["Band gap in TASK, by VASP, on the structure that r²SCAN gave: 1.96 eV, indirect, from R to X. The least direct gap is 2.27 eV, at a point near k = (0.5, 0.5, 0.33). Here k is in the reciprocal axes of the conventional cell.", "Band gap in r²SCAN itself, by our DFT code in the ground state: 1.72 eV, indirect, from R to X."]}, "run_times": {"this_calculation": ["VASP, TASK ground state and band-edge search (9 atoms, 54 k-points): 4.9 min on 16 vCPUs (AMD EPYC)."]}}